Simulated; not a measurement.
{"formula": "Sr2ZnMoO6", "space_group": "I4/m", "property": "point defect", "of": {"defect": "O vacancy", "site": ["O", "8h", 0.2189, 0.302, 0]}, "method": {"name": "HSE06 supercell at one k-point, with the atoms held where r²SCAN left them after a search in PBEsol, and corrected for its size", "program": "VASP 6.6.1, with our DFT code for the band gap and the permittivities, and pydefect 0.10.1 for the correction", "known_error": "Seven anion vacancies' levels were 0.5 eV from measured ones on average."}, "notes": ["In such a compound of Mo, HSE06's gap may be too wide as well as too narrow, and the levels' depths err with it.", "The remaining notes are on the crystal's structure and ground state.", "The gap in r²SCAN is typically 20 to 30% too narrow, by our tests."], "caution": "Some of these results are doubtful; see the notes after them.", "values": {"host_band_gap_eV": 3.64, "stable_charges": null, "transition_levels": [{"charges": "+2/+1", "above_valence_band_eV": null, "below_conduction_band_eV": null}, {"charges": "+1/0", "above_valence_band_eV": null, "below_conduction_band_eV": null}]}, "structure": {"cell": {"a": 5.562, "c": 8.019}, "sites": [["Sr", "4d", 0, 0.5, 0.25], ["Zn", "2a", 0, 0, 0], ["Mo", "2b", 0, 0, 0.5], ["O", "4e", 0, 0, 0.2607], ["O", "8h", 0.2189, 0.302, 0]], "relaxed_in": "r²SCAN", "starting_structure": "a measured one from the Crystallography Open Database"}, "ground_state": {"method": "r²SCAN", "program": "our DFT code", "energy_above_hull_meV_per_atom": 3, "magnetic_order": "none"}, "notes_on_the_results": {"notes": ["Charges from +2 to 0 were calculated, in a supercell of 60 atoms whose images lie 9.7 Å apart. There, at one mean-value k-point, away from Γ, VASP relaxed seven defect structures with PBEsol, and then, with r²SCAN, the best at each charge that the defect held. A relaxation stops, often at its first step in the second functional, once it is predicted to gain under 4 meV more in the first or 8 meV in the second, and that gain is counted. One that runs out of steps may have up to 50 meV left. The size correction (after Kumagai and Oba) uses a static permittivity of 30 to 37 by axis. Of two sites it is on the one that is lowest at a charge of +2, by 0.05 eV in PBEsol. Its other charges were started only there, and on another site its levels may differ.", "VASP then ran HSE06 on two of the defect's structures and on the perfect cell, with the atoms held. Those are the states that were stable in r²SCAN or might become so, and the hybrid hasn't tested any other charge. The valence-band top is the perfect cell's highest level, moved by r²SCAN's step from its k-point to the true top, and the gap of 3.6 eV is HSE06's by our DFT code.", "As the Fermi level rises through the gap, the defect's charge seems to go from +2 to +1, then 0. (+2/+1) isn't settled: at a charge of +1, the study in r²SCAN, with self-interaction taken out, traps its electron, and the hybrid binds it less than that study does, and by under 0.6 eV if at all, on a structure from that study. (+1/0) isn't settled: at a charge of +1, the study in r²SCAN, with self-interaction taken out, traps its electron, and the hybrid binds it less than that study does, and by under 0.6 eV if at all, on a structure from that study. It isn't known whether the defect can turn negative.", "Counting from the valence-band top, the study from r²SCAN's energies, in the same gap, has (+2/+1) at 2.75 eV; (+1/0) not settled. That study's energy at a charge of +1 isn't plain r²SCAN's, whose self-interaction tends to spread a carrier. The trapped electron's energy is taken from its orbital, as calculated in the same structure without that carrier.", "At a charge of +2, its nearest Mo (at first 1.91 Å away) moves about 0.2 Å outwards, and its nearest Zn (at first 2.07 Å away) moves about 0.1 Å outwards.", "With self-interaction taken out, the study in r²SCAN traps an electron 0.89 eV from the conduction-band bottom, at a charge of +1. Methods can differ by half an eV or more on such a carrier, even on one structure.", "These further numbers aren't settled. A state at a charge of +1 isn't counted, since a carrier is bound less than in r²SCAN with its self-interaction taken out. If it is counted, then by HSE06's own states, at +2 and +1, (+2/+1) lies 0.54 eV below the conduction-band bottom."]}, "run_times": {"this_property": ["Our DFT code, r²SCAN single point (10 atoms, 4×4×4 k-mesh): 12 s on 4 vCPUs (AMD EPYC 7R43).", "Our DFT code, HSE06 single point with band energies (10 atoms, 4×4×4 k-mesh, bands at 4 k-points): 35 s on 16 vCPUs (AMD EPYC).", "Our DFT code, r²SCAN single point with band energies (10 atoms, 6×6×6 k-mesh, bands at 4 k-points): 8 s on 4 vCPUs (AMD EPYC).", "Our DFT code, r²SCAN DFPT Γ-point phonons, permittivity and Born charges with their ground state (10 atoms, 5×5×5 k-mesh, further k-points of its own for the field's response): 21 s on 16 vCPUs (AMD EPYC).", "pydefect, finite-size charge corrections, 10 runs: 2 to 4 s each on 4 vCPUs (AMD EPYC), summing to 24 s.", "Its runs, timed or not, include those on the perfect crystal, and the semilocal search for the defect's structures."]}}